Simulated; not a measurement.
{"formula": "K2TiOS2", "space_group": "C2/c", "property": "refractive index and optical absorption", "method": {"name": "r²SCAN by independent particles, moved to HSE06's gap, without excitons, local fields, phonons or spin–orbit coupling", "program": "dft", "known_error": "In our tests on 54 crystals with direct gaps over 1.2 eV, it missed the refractive index measured below the gap by 3% on average, while Abbe numbers were about a quarter too high, and absorption near the edge was often only half the measured."}, "notes": ["The onsets share the error of HSE06's gap. In our tests on 25 oxides of early transition metals to which it gave 2 to 4 eV, HSE06 missed the measured gap, mostly an edge of absorption, by 0.4 eV on average, and was usually too wide.", "The remaining notes are on the crystal's structure and ground state.", "The gap in r²SCAN is typically 20 to 30% too narrow, by our tests."], "caution": "Some of these results are doubtful; see the notes after them.", "values": {"refractive_index_at_long_wavelengths": 2.1, "electronic_permittivity": 4.41, "refractive_index_at_589_nm": 2.27, "refractive_index_at_589_nm_by_polarisation": {"along b": 2.01, "nearly perpendicular to the bc plane": 2.18, "at 6° from c": 2.58}, "birefringence_at_long_wavelengths": 0.319, "birefringence_at_589_nm": 0.571, "abbe_number": null, "onset_of_direct_absorption_at_1_per_μm_eV": 2.6, "onset_above_band_gap_eV": 0.03, "onset_of_direct_absorption_at_10_per_μm_eV": 2.69, "direct_absorption_at_589_nm_per_μm": 0, "efficiency_of_an_ideal_solar_cell_0.5_μm_thick_by_direct_absorption_percent": 10.5}, "structure": {"cell": {"a": 12.686, "b": 6.407, "c": 6.894, "beta": 103.98}, "sites": [["K", "8f", 0.1505, 0.0566, 0.122], ["Ti", "4e", 0, 0.5891, 0.25], ["O", "4e", 0, 0.8546, 0.25], ["S", "8f", 0.1311, 0.4511, 0.5295]], "relaxed_in": "r²SCAN", "starting_structure": "a calculated one from the Open Quantum Materials Database"}, "ground_state": {"method": "r²SCAN", "program": "dft", "energy_above_hull_meV_per_atom": 48, "magnetic_order": "none"}, "notes_on_the_results": {"notes": ["Every transition is moved up by 0.78 eV, which makes the least direct gap 2.60 eV, as in HSE06. The band gap in HSE06 is 2.56 eV, and without phonons nothing is absorbed between the two.", "The transition across r²SCAN's least direct gap, at Γ, is weak: its Kane energy 2|p|²/m is 0.81 eV, as a mean over polarisations. The first transition at that point whose mean Kane energy is 1 eV or more lies 2.21 eV higher. But absorption is strong just above that gap, so the transition across the least direct gap doesn't describe the edge.", "Some polarisation reaches 1 per μm at 2.60 eV, and at 3.42 eV all of them do, a spread of 0.82 eV. The first polarisation lies nearly perpendicular to the ab plane and the last along b, 90° apart.", "Up to 10 eV, the mean ε₂, smoothed by 0.1 eV, has peaks of 2.9 at 2.8 eV, 1.6 at 3.7 eV, 6.4 at 5.4 eV and 5.3 at 7.5 eV.", "The mean index rises by 0.3431 from 656 to 486 nm, for an Abbe number of 3.7, which doesn't count, since the crystal absorbs at or near those wavelengths.", "Sunlight (AM1.5G) offers 5.5 mA/cm² above the band gap of 2.56 eV, of which a film 500 nm thick on a mirror, with no reflection at its front, absorbs 5.0. With only the radiative loss of a perfect absorber with that gap, a film's efficiency would be 10.5%.", "The remaining notes are on the crystal's structure and ground state.", "The crystal's relaxation moved far from the starting structure."]}, "run_times": {"this_property": ["HSE06 single point (12 atoms, 48 k-points): 11 s on 16 vCPUs (Intel Xeon).", "r²SCAN single point with independent-particle optics (12 atoms, 72 k-points, 36-point k-mesh for the optics, 109 bands, k·p interpolation between the k-points): 49 s on 4 vCPUs (Intel Xeon).", "r²SCAN single point with independent-particle optics (12 atoms, 72 k-points, 1 k-point for the optics, 31 empty bands): 20 s on 4 vCPUs (Intel Xeon).", "Together these used 7.5 vCPU-minutes."]}}